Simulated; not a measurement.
{"series": "Cl adatoms on metals' fcc (110) faces", "what_changes": "the substrate's metal", "about": "These values are gathered from the members' own records, and the series may have further members that aren't given here. A pair of members is compared in the methods that have both. The methods disagree on it if two put it in opposite orders, each by more than any stated margin, and it's otherwise too close to tell if one is within that margin. Signs are counted likewise. A percentage is null where the mean size is within the margin. Agreement between methods doesn't show that they're right.", "quantities": [{"quantity": "barrier for hopping, in the easiest direction, in eV", "methods_and_checks": ["Plane-wave PAW in the DFT code. Sites and paths were searched on a learned potential that was corrected to each member's first method, and were converged in every semilocal one, while any hybrid's values are single points. A barrier for hopping is the highest saddle on the lowest route that was found from the adatom's lowest site to a copy of it, less that site's energy. On flat faces, mostly of metals, r²SCAN+rVV10's barriers have a median error of 26% against 87 measurements, which misses our mark of 20%."], "members": [{"member": "Al(110)", "r²SCAN+rVV10": 0.14, "PBEsol": 0.085, "RPBE": 0.179}, {"member": "Cu(110)", "r²SCAN+rVV10": 0.199, "PBEsol": 0.206, "RPBE": 0.289}, {"member": "Rh(110)", "note": "Its own record lists a doubt.", "PBEsol": 0.282, "r²SCAN+rVV10": 0.236, "RPBE": 0.319}, {"member": "Ag(110)", "r²SCAN+rVV10": 0.018, "PBEsol": 0.034, "RPBE": 0.142}, {"member": "Ir(110)", "note": "Its own record lists a doubt.", "PBEsol": 0.383, "r²SCAN+rVV10": 0.303, "RPBE": 0.201}], "agreement": {"margin": 0.02, "all methods": {"on_each_member's_sign": {"agree": 4, "disagree": 0, "too_close_to_tell": 1}, "on_each_pair's_order": {"agree": 8, "disagree": 2}}, "PBEsol against r²SCAN+rVV10": {"on_each_member's_sign": {"agree": 4, "disagree": 0, "too_close_to_tell": 1}, "on_each_pair's_order": {"agree": 10, "disagree": 0}, "mean_difference": 0.0188, "mean_absolute_difference_as_percent_of_the_mean_size": 22.8, "mean_absolute_difference_in_changes_between_members_as_percent_of_their_mean_size": 46.4}, "RPBE against r²SCAN+rVV10": {"on_each_member's_sign": {"agree": 4, "disagree": 0, "too_close_to_tell": 1}, "on_each_pair's_order": {"agree": 8, "disagree": 2}, "mean_difference": 0.0468, "mean_absolute_difference_as_percent_of_the_mean_size": 48.9, "mean_absolute_difference_in_changes_between_members_as_percent_of_their_mean_size": 75.5}}}, {"quantity": "barrier for hopping, in any other direction, in eV", "methods_and_checks": ["Plane-wave PAW in the DFT code. Sites and paths were searched on a learned potential that was corrected to each member's first method, and were converged in every semilocal one, while any hybrid's values are single points. A barrier for hopping is the highest saddle on the lowest route that was found from the adatom's lowest site to a copy of it, less that site's energy. On flat faces, mostly of metals, r²SCAN+rVV10's barriers have a median error of 26% against 87 measurements, which misses our mark of 20%."], "members": [{"member": "Al(110)", "r²SCAN+rVV10": 0.413, "PBEsol": 0.27, "RPBE": 0.402}, {"member": "Ag(110)", "r²SCAN+rVV10": 0.032, "PBEsol": 0.034, "RPBE": 0.142}], "agreement": {"margin": 0.02, "all methods": {"on_each_member's_sign": {"agree": 2, "disagree": 0}, "on_each_pair's_order": {"agree": 1, "disagree": 0}}, "PBEsol against r²SCAN+rVV10": {"on_each_member's_sign": {"agree": 2, "disagree": 0}, "on_each_pair's_order": {"agree": 1, "disagree": 0}, "mean_difference": -0.0705, "mean_absolute_difference_as_percent_of_the_mean_size": 32.6, "mean_absolute_difference_in_changes_between_members_as_percent_of_their_mean_size": 38.1}, "RPBE against r²SCAN+rVV10": {"on_each_member's_sign": {"agree": 2, "disagree": 0}, "on_each_pair's_order": {"agree": 1, "disagree": 0}, "mean_difference": 0.0495, "mean_absolute_difference_as_percent_of_the_mean_size": 27.2, "mean_absolute_difference_in_changes_between_members_as_percent_of_their_mean_size": 31.8}}}, {"quantity": "adsorption energy, in eV", "methods_and_checks": ["Plane-wave PAW in the DFT code. Sites and paths were searched on a learned potential that was corrected to each member's first method, and were converged in every semilocal one, while any hybrid's values are single points. An adsorption energy is from the clean slab and the free atom, and is negative where the atom binds. Against 26 measured adsorption energies of metal atoms, nearly all on metals, r²SCAN+rVV10's median error is 26% (0.53 eV; always guessing the measured median gives 15%), and it binds too strongly in 21. That misses our mark of 10%."], "members": [{"member": "Al(110)", "r²SCAN+rVV10": -4.023, "PBEsol": -4.035, "RPBE": -3.631}, {"member": "Cu(110)", "r²SCAN+rVV10": -3.772, "PBEsol": -3.758, "RPBE": -3.2}, {"member": "Rh(110)", "note": "Its own record lists a doubt.", "PBEsol": -3.916, "r²SCAN+rVV10": -3.789, "RPBE": -3.213}, {"member": "Ag(110)", "r²SCAN+rVV10": -3.449, "PBEsol": -3.365, "RPBE": -2.874}, {"member": "Ir(110)", "note": "Its own record lists a doubt.", "PBEsol": -3.884, "r²SCAN+rVV10": -3.765, "RPBE": -3.13}], "agreement": {"margin": 0.02, "all methods": {"on_each_member's_sign": {"agree": 5, "disagree": 0}, "on_each_pair's_order": {"agree": 8, "disagree": 1, "too_close_to_tell": 1}}, "PBEsol against r²SCAN+rVV10": {"on_each_member's_sign": {"agree": 5, "disagree": 0}, "on_each_pair's_order": {"agree": 8, "disagree": 0, "too_close_to_tell": 2}, "mean_difference": -0.032, "mean_absolute_difference_as_percent_of_the_mean_size": 1.9, "mean_absolute_difference_in_changes_between_members_as_percent_of_their_mean_size": 47.4}, "RPBE against r²SCAN+rVV10": {"on_each_member's_sign": {"agree": 5, "disagree": 0}, "on_each_pair's_order": {"agree": 8, "disagree": 0, "too_close_to_tell": 2}, "mean_difference": 0.55, "mean_absolute_difference_as_percent_of_the_mean_size": 14.6, "mean_absolute_difference_in_changes_between_members_as_percent_of_their_mean_size": 41.8}}}]}